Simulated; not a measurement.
{"formula": "LaY2ScAs4", "space_group": "P2/m", "property": "optical response and colour of a metal", "method": {"name": "r²SCAN+rVV10", "program": "dft", "known_error": "In our tests on 21 metals, its reflectance near 633 nm missed the measured one by 4 percentage points in the median, but by 19 to 28 in copper, TiN and AuAl₂, and in an earlier test by 38 in VN."}, "notes": ["The spectrum is that of independent particles, without local fields or spin–orbit coupling. The free electrons' damping isn't calculated, but taken as 0.1 eV. The transitions between bands are smeared by 0.1 eV, and their lifetimes, which would smooth peaks and dips, are left out.", "A reflectance is a flat surface's at normal incidence, and the colour is that of its mirror reflection in daylight. They and ε are means over polarisations. The film is free-standing and has that mean ε, and the sunlight is AM1.5G. The sphere is far smaller than the wavelength, and a value for a range is a mean over photon energy.", "r²SCAN+rVV10 misplaces the f levels of La, so the transitions from or to them are unreliable.", "The lowest plasmon is taken as the first energy at which ε₁ rises through zero with an ε₂ under 2, or under 5 if that zero is sharp. The strongest peak of energy loss can lie far higher. Over 8 eV ε₁ often grazes zero, so the plasmon can be many eV wide, and another zero could have counted. Its energy hasn't been tested against measurement."], "values": {"unscreened_plasma_energy_of_free_electrons_eV": 1.56, "least_unscreened_plasma_energy_over_polarisations_eV": 1.51, "polarisation_of_plasmon_and_onset": "none, as they are those of the mean ε", "lowest_plasmon_eV": 15.94, "interband_onset_eV": null, "reflectance_percent": {"450 nm": 37, "550 nm": 37, "633 nm": 37, "650 nm": 38}, "permittivity_at_633_nm": {"ε1": 9.0, "ε2": 10}, "interband_ε2": {"0.5 eV": 1.2, "0.75 eV": 4.4, "1 eV": 9.6, "1.25 eV": 12, "1.5 eV": 13, "2 eV": 10, "3 eV": 10, "5 eV": 9.4}, "colour_CIELAB": {"L*": 67, "a*": 0, "b*": 1, "C*": 1}, "sunlight_absorbed_by_an_opaque_piece_percent": 61, "daylight_through_a_10_nm_film_percent": 38, "width_of_hyperbolic_range_eV": 0.0, "absorption_of_a_small_sphere_in_water_um2_per_um3": {"400 to 700 nm": 12, "700 to 1350 nm": 4.3}, "mean_interband_ε2_from_800_to_2500_nm": 8.4}, "structure": {"cell": {"a": 7.129, "b": 4.124, "c": 7.14, "beta": 109.41}, "sites": [["La", "1a", 0, 0, 0], ["Y", "1f", 0, 0.5, 0.5], ["Y", "1g", 0.5, 0, 0.5], ["Sc", "1e", 0.5, 0.5, 0], ["As", "2m", 0.2638, 0, 0.7549], ["As", "2n", 0.2641, 0.5, 0.2546]], "relaxed_in": "r²SCAN+rVV10", "starting_structure": "a calculated one from the Alexandria database"}, "ground_state": {"method": "r²SCAN+rVV10", "program": "dft", "energy_above_hull_meV_per_atom": 62, "magnetic_order": "none"}, "notes_on_the_results": {"notes": ["The free electrons' plasma energy is 1.56 eV (1.7 at 34° from a, 1.5 at 54° from c and 1.5 along b). The mean ε₁ first rises through zero at 0.41 eV, but with an ε₂ of 5.1 that is too damped to count as a plasmon. The lowest zero that is sharp, or has little loss, is the plasmon at 15.94 eV.", "Up to 8 eV, the mean ε₂ of the transitions between bands has a local peak of 13 at 1.4 eV. It is already over 1 at 0.3 eV, the lowest energy that is looked at, so no onset is given. A clear window, in which it stays under 1 just above the plasmon, is looked for only where the plasmon lies under 5 eV.", "The absorption of a small sphere of it in water has no strong, clear peak between 0.5 and 5 eV, but rises to 41 μm² per μm³ by 5 eV. The sphere's plasmon needs ε₁ near −3.5 and a small ε₂.", "From 5.63 eV to 5.88 eV, ε₁ is negative for one polarisation and positive for another, and that is the widest of several such stretches. But to count as hyperbolic it has to be larger in size than ε₂ in both, and no such range is 0.05 eV wide. Within that stretch it comes nearest at 5.76 eV, where ε is −0.70 + 9.4i along c and 0.74 + 9.5i perpendicular to the bc plane."]}, "run_times": {"this_property": ["r²SCAN+rVV10 single point with independent-particle optics (8 atoms, 288 k-points, 72-point k-mesh for the optics, 137 bands, k·p interpolation between the k-points): 38 s on 16 vCPUs (AMD EPYC)."]}}